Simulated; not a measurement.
{"formula": "LaNi2GaP", "space_group": "P4/nmm", "property": "electric field gradients and quadrupole couplings", "method": {"name": "r²SCAN", "program": "our DFT code", "known_error": "In our tests on 74 crystals, 83 quadrupole couplings of various elements lay typically 10% from the measured ones, and within 25% four times in five, though small ones can be far off."}, "notes": ["The gradients are for atoms at rest. Vzz is the tensor's principal value of largest size. A coupling is the size of eQVzz/h, for the isotope's tabulated quadrupole moment Q (Stone, IAEA, INDC(NDS)-0833, 2021). A site's number counts its element's sites in the structure's order."], "caution": "Some of these results are doubtful; see the notes after them.", "values": {"sites": {"La": {"Vzz_1e21_V_per_m2": 6.27, "asymmetry": 0.0, "isotope": "139La", "quadrupole_coupling_size_MHz": 31.2, "highest_NQR_line_MHz": 6.69}, "Ni1": {"Vzz_1e21_V_per_m2": 1.54, "asymmetry": 0.0, "isotope": "61Ni", "quadrupole_coupling_size_MHz": 6.05, "highest_NQR_line_MHz": 3.02}, "Ni2": {"Vzz_1e21_V_per_m2": -0.27, "asymmetry": 0.0, "isotope": "61Ni", "quadrupole_coupling_size_MHz": 1.04, "highest_NQR_line_MHz": 0.522}, "Ga": {"Vzz_1e21_V_per_m2": -3.35, "asymmetry": 0.0, "Vzz_axis": "along c", "isotope": "69Ga", "quadrupole_coupling_size_MHz": 13.9, "highest_NQR_line_MHz": 6.94}, "P": {"Vzz_1e21_V_per_m2": 1.09, "asymmetry": 0.0}}}, "structure": {"origin_choice": 2, "cell": {"a": 4.078, "c": 9.692}, "sites": [["La", "2c", 0.25, 0.25, 0.238], ["Ni", "2a", 0.75, 0.25, 0], ["Ni", "2c", 0.25, 0.25, 0.6429], ["Ga", "2b", 0.75, 0.25, 0.5], ["P", "2c", 0.25, 0.25, 0.8766]], "relaxed_in": "r²SCAN", "starting_structure": "a calculated one from the Open Quantum Materials Database"}, "ground_state": {"method": "r²SCAN", "program": "our DFT code", "energy_above_hull_meV_per_atom": 41, "magnetic_order": "none"}, "notes_on_the_results": {"notes": ["By Löwdin's projections, Ga's p orbital along the axis of Vzz holds 0.86 electrons, and the two across it 0.75 each on average. These counts move charge from anions to cations, so they compare only between sites with like neighbours, and to about 0.03 electron. In our tests an imbalance of under 0.2 electron followed the gradient poorly.", "The gradient at Ni1 and Ni2 is less sure than the known error says. In our repeats of gradients over 0.3 × 10²¹ V/m² that passed our other checks, our DFT code's and VASP's sizes differed by over a quarter at 17 of 48 sites of Ni and 12 of 44 of Ir, against 4% of all others.", "At La, Ni1, Ni2 and P, a coarser mesh of k-points may change the gradient by up to a quarter, or by 0.04 × 10²¹ V/m² where it is small."]}, "run_times": {"this_property": ["Our DFT code, r²SCAN single point with electric field gradients (10 atoms, 2,352 k-points): 33 s on 16 vCPUs (AMD EPYC).", "Our DFT code, r²SCAN single point with electric field gradients (10 atoms, 1,152 k-points): 47 s on 4 vCPUs (AMD EPYC).", "Our DFT code, r²SCAN single point (10 atoms, 576 k-points): 32 s on 4 vCPUs (AMD EPYC).", "Together these used 14 vCPU-minutes."]}}